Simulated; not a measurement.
{"formula": "Ba4P3", "space_group": "Pbam", "property": "effective masses", "method": {"name": "r²SCAN+rVV10 without spin–orbit coupling or phonons, as the bare bands' conductivity masses, averaged over each edge's carriers at 300 K", "program": "The DFT code and BoltzTraP2 26.3.1", "known_error": "In our tests against HSE06 with spin–orbit coupling, r²SCAN's mean masses were 8% off for the electrons of 12 semiconductors and 13% off for the holes of nine, which were mostly too light."}, "notes": ["A carrier's mass is the harmonic mean over directions.", "The distance to the next band is the least at one k-point, among the states within 0.1 eV of the edge.", "Coordinates of k are in the reciprocal axes of the conventional cell."], "caution": "The crystal's structure or ground state is in some doubt; see the notes after the results.", "values": {"electron_mass_mₑ": 0.85, "electron_masses_by_direction_mₑ": {"along c": 0.55, "along a": 1.0, "along b": 1.3}, "electron_density_of_states_mass_mₑ": 0.87, "effective_density_of_conduction_states_at_300_K_per_cm3": 2.1e+19, "conduction_bottom_at": "zone-boundary point k = (0, 0, 0.5)", "distance_to_the_next_conduction_band_eV": 0.16, "hole_mass_mₑ": 1.2, "hole_masses_by_direction_mₑ": {"along c": 1.2, "along b": 1.2, "along a": 1.3}, "hole_density_of_states_mass_mₑ": 1.1, "effective_density_of_valence_states_at_300_K_per_cm3": 3e+19, "valence_top_at": "Γ", "distance_to_the_next_valence_band_eV": 0.02}, "structure": {"cell": {"a": 12.553, "b": 13.217, "c": 11.294}, "sites": [["Ba", "4e", 0, 0, 0.1827], ["Ba", "4g", 0.1068, 0.2934, 0], ["Ba", "4g", 0.2255, 0.5829, 0], ["Ba", "4h", 0.1227, 0.1296, 0.5], ["Ba", "8i", 0.096, 0.7367, 0.2815], ["Ba", "8i", 0.172, 0.4336, 0.3182], ["P", "4f", 0, 0.5, 0.1014], ["P", "4g", 0.1371, 0.8609, 0], ["P", "4h", 0.0333, 0.5792, 0.5], ["P", "4h", 0.1373, 0.887, 0.5], ["P", "8i", 0.1648, 0.1785, 0.236]], "relaxed_in": "r²SCAN+rVV10", "starting_structure": "a calculated one from the Materials Project"}, "ground_state": {"method": "r²SCAN+rVV10", "program": "dft", "energy_above_hull_meV_per_atom": 0, "magnetic_order": "none"}, "notes_on_the_results": {"notes": ["The remaining notes are on the crystal's structure and ground state.", "Learned potentials relaxed some other structures of this formula and put them higher, and DFT didn't calculate them, so one may still be lower.", "At its size, the gap in r²SCAN+rVV10 is typically 20 to 40% too narrow, by our tests, and can be under half the real one."]}, "run_times": {"this_property": ["r²SCAN+rVV10 single point with band energies, 6 runs (56 atoms, 8 k-points): from 49 s (bands at 12 k-points) to 8.6 min (bands at 320 k-points) on 16 vCPUs (AMD EPYC), summing to 28 min.", "BoltzTraP2, band interpolation and Boltzmann transport (56 atoms, 16 bands, 377 irreducible k-points): 5 s on 4 vCPUs (AMD EPYC).", "Together these used 7.4 vCPU-hours."]}}